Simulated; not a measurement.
{"material": "amorphous In₄₃Al₂₈Sn₂₁Zn₈ oxide", "family": "amorphous oxide semiconductors", "design": {"base": "In", "second": "Zn", "second_percent": 8, "third": "Al", "third_percent": 28, "fourth": "Sn", "fourth_percent": 21}, "nominal_atomic_percent": {"Al": 10.92, "In": 16.76, "O": 61.01, "Sn": 8.19, "Zn": 3.12}, "method": "One cell of this glass, which learned potentials quenched from the melt and DFT then relaxed. One cell's values scatter about the glass's. Springs kept the hot anions from pairing. So fast a quench leaves more disorder than a real glass has, and the composition may really crystallise or unmix. VASP then calculated the cells in r²SCAN+rVV10 at one k-point, without spin. A cell counts as relaxed if no force is over 0.15 eV/Å. A learned potential proposes how the ions follow a strain or a field, and directions in which it slides are pinned. That can leave one cell's modulus a fifth too high. The moduli are Voigt's averages, an upper bound. Neighbours are counted within 1.32 times the cation's usual distance to its three nearest anions, and their means are over the cations. The mean bond length averages each kind of bond's median. The formation energy is from the elements' crystals and molecules, whose runs had their own cutoff and k-meshes, with no correction. The electrons' responses are plain r²SCAN's. ε∞ is from our DFT code, by perturbation theory on a 3×3×3 mesh, with the cells as VASP had relaxed them. The ions' part of κ is VASP's, with Born charges from a finite field at one k-point. The spectrum is VASP's, of independent electrons on a 3×3×3 mesh, with the empty bands raised by HSE06's shift. Tauc's line is fitted where α is 30,000 to 200,000 per cm, and no gap is given where it ends well below the cells' lowest transitions. The index is at 633 nm, from our DFT code's ε∞, with that spectrum's dispersion.", "check_against_measurements": {"summary": "Against measurements on dense films and bulk glasses of oxides and oxynitrides, this method's mean error, and its root-mean-square error in a change, were: density 1% low and 5% (45 cases); Young's modulus 18% low and 21% (29 cases); index 1% high and 3% (34 cases); dielectric constant κ 3% low and 37% (76 cases); Tauc gap 13% low and 23% (31 cases, and 1 with no value). Over amorphous materials of all sorts, they were 1% high and 2% for 50 bond lengths, and 1% high and 13% for 53 coordination numbers. No formation energy or thermal conductivity was compared. Those cases had ε∞ from VASP's finite field at one k-point, so the index and κ with our DFT code's ε∞ haven't been compared with measurements.", "properties": {"density": {"bar": "met", "least_change_taken_as_resolved": "12%"}, "Young's modulus": {"bar": "missed, with an error in a change of 21% (23% among films), against a bar of 11% and 64% for predicting no change", "least_change_taken_as_resolved": "26%"}, "refractive index": {"bar": "missed, with an error in a change of 4.1% among films, against a bar of 3.5% and 19% for predicting no change", "least_change_taken_as_resolved": "7%"}, "dielectric constant κ": {"bar": "missed, with an error in a change of 37% (45% among films), against a bar of 15% and 90% for predicting no change", "least_change_taken_as_resolved": "57%"}, "mean bond length": {"bar": "missed, with an error in a change of 2.7% among films, against a bar of 2% and 22% for predicting no change", "least_change_taken_as_resolved": "4%"}, "mean coordination number": {"bar": "missed, with an error in a change of 13% (15% among films), against a bar of 10% and 69% for predicting no change", "least_change_taken_as_resolved": "17%"}}}, "atoms_in_the_cell": {"Al": 11, "In": 17, "O": 63, "Sn": 9, "Zn": 3}, "density_g_per_cm3": 5.893, "youngs_modulus_gpa": 117.265, "mean_coordination": 5.275, "mean_bond_length_angstrom": 2.046, "formation_energy_ev_per_atom": -2.156, "static_dielectric_constant": 13.988, "refractive_index": 2.019, "bulk_modulus_gpa": 112.111, "shear_modulus_gpa": 44.229, "electronic_dielectric_constant": 3.915, "hse06_gap_between_levels_at_gamma_ev": 2.27, "failures": [], "structure_from_the_learned_potential": {"cubic_cell_side_angstrom": 10.861, "positions_angstrom": {"Al": [[5.631, 1.94, 6.956], [0.924, 0.591, 9.951], [9.345, 2.091, 0.437], [3.303, 9.504, 0.172], [9.933, 3.425, 3.956], [5.106, 3.757, 9.29], [4.158, 0.886, 9.676], [7.567, 1.715, 2.884], [7.372, 7.371, 8.519], [8.358, 7.766, 0.745], [8.601, 0.971, 5.609]], "In": [[3.762, 8.263, 5.844], [3.567, 4.6, 1.457], [3.954, 6.853, 9.363], [4.457, 1.196, 2.241], [6.598, 9.811, 4.548], [5.173, 7.82, 2.207], [1.121, 5.988, 4.221], [2.313, 9.531, 3.032], [5.906, 9.838, 8.148], [0.263, 4.558, 1.52], [6.547, 10.607, 0.423], [9.063, 10.244, 9.129], [1.532, 7.107, 0.429], [2.684, 2.535, 4.697], [0.917, 1.53, 2.31], [0.142, 3.0, 7.222], [6.917, 4.493, 1.102]], "O": [[7.927, 8.955, 8.014], [4.092, 9.99, 1.733], [0.214, 10.43, 3.168], [4.577, 5.092, 8.316], [5.127, 5.641, 2.479], [2.589, 0.232, 10.368], [0.089, 3.998, 10.363], [9.391, 1.479, 9.615], [3.746, 2.658, 9.422], [7.332, 5.177, 4.556], [1.865, 5.775, 2.212], [3.93, 8.49, 3.85], [1.588, 9.11, 1.057], [2.49, 4.614, 5.003], [10.395, 6.396, 0.509], [8.364, 3.709, 10.693], [3.791, 7.694, 0.5], [8.063, 1.128, 1.301], [9.937, 1.127, 6.738], [2.691, 0.822, 3.345], [10.026, 4.055, 5.644], [9.189, 7.252, 5.16], [5.634, 9.036, 6.185], [9.453, 4.296, 8.091], [5.656, 7.717, 8.627], [8.736, 2.064, 4.198], [6.693, 7.796, 3.902], [8.019, 6.72, 10.03], [4.69, 3.062, 5.828], [10.704, 9.199, 6.361], [8.617, 10.243, 4.796], [0.32, 10.235, 8.794], [1.112, 8.07, 4.037], [9.893, 2.914, 1.988], [5.239, 4.466, 0.006], [6.248, 0.545, 3.264], [6.692, 3.244, 2.743], [2.656, 5.366, 10.46], [6.787, 8.661, 1.097], [4.71, 9.968, 9.958], [2.331, 9.425, 6.903], [10.252, 6.857, 8.388], [9.327, 8.186, 2.61], [9.245, 9.161, 0.062], [0.602, 6.365, 6.212], [7.642, 6.253, 7.193], [0.015, 0.822, 0.603], [2.998, 6.904, 7.181], [5.192, 1.39, 0.326], [4.702, 0.752, 7.895], [1.693, 1.641, 6.276], [7.131, 0.261, 9.355], [2.054, 3.072, 1.009], [4.829, 5.838, 5.443], [6.952, 1.054, 6.2], [0.779, 2.913, 3.804], [7.85, 6.228, 1.625], [4.074, 3.187, 3.117], [1.84, 4.254, 7.807], [10.083, 5.206, 3.346], [6.298, 2.985, 8.259], [2.042, 7.931, 9.393], [1.084, 1.95, 8.884]], "Sn": [[5.505, 4.382, 4.105], [9.541, 5.802, 6.649], [9.554, 5.369, 9.789], [8.387, 6.542, 3.48], [10.161, 8.964, 4.389], [1.973, 3.556, 9.745], [1.077, 7.804, 7.603], [3.432, 4.955, 6.709], [0.85, 10.85, 6.915]], "Zn": [[10.496, 9.72, 1.371], [6.513, 6.784, 5.735], [7.84, 2.295, 9.013]]}}, "structure_relaxed_by_dft": {"cubic_cell_side_angstrom": 10.841, "positions_angstrom": {"Al": [[5.642, 1.923, 6.962], [0.91, 0.588, 9.936], [9.282, 2.059, 0.427], [3.282, 9.493, 0.181], [9.9, 3.413, 3.95], [5.127, 3.725, 9.274], [4.146, 0.869, 9.648], [7.536, 1.709, 2.888], [7.368, 7.353, 8.498], [8.339, 7.765, 0.74], [8.585, 0.953, 5.599]], "In": [[3.745, 8.211, 5.817], [3.563, 4.588, 1.465], [3.949, 6.839, 9.355], [4.43, 1.202, 2.22], [6.571, 9.795, 4.542], [5.163, 7.798, 2.202], [1.123, 5.972, 4.218], [2.303, 9.518, 3.035], [5.883, 9.793, 8.129], [0.257, 4.539, 1.528], [6.53, 10.577, 0.421], [9.007, 10.265, 9.075], [1.535, 7.095, 0.45], [2.685, 2.535, 4.682], [0.904, 1.521, 2.299], [0.183, 2.985, 7.189], [6.912, 4.494, 1.102]], "O": [[7.944, 8.905, 7.943], [4.087, 9.975, 1.734], [0.211, 10.42, 3.174], [4.579, 5.069, 8.315], [5.121, 5.631, 2.482], [2.569, 0.253, 10.375], [0.127, 4.045, 10.325], [9.328, 1.514, 9.572], [3.75, 2.644, 9.381], [7.329, 5.158, 4.568], [1.863, 5.754, 2.219], [3.913, 8.456, 3.831], [1.575, 9.105, 1.061], [2.487, 4.603, 5.006], [10.376, 6.411, 0.545], [8.384, 3.754, 10.677], [3.768, 7.676, 0.513], [8.026, 1.111, 1.312], [9.924, 1.116, 6.724], [2.68, 0.821, 3.35], [9.984, 4.023, 5.652], [9.163, 7.238, 5.159], [5.625, 8.969, 6.17], [9.385, 4.24, 8.111], [5.654, 7.682, 8.621], [8.715, 2.051, 4.194], [6.683, 7.785, 3.888], [8.009, 6.713, 10.015], [4.698, 3.067, 5.839], [10.678, 9.169, 6.358], [8.599, 10.216, 4.772], [0.308, 10.215, 8.78], [1.116, 8.055, 4.048], [9.853, 2.903, 1.971], [5.237, 4.442, 0.012], [6.21, 0.558, 3.273], [6.69, 3.248, 2.747], [2.666, 5.354, 10.451], [6.765, 8.638, 1.102], [4.648, 9.921, 9.914], [2.335, 9.399, 6.881], [10.242, 6.79, 8.371], [9.316, 8.175, 2.603], [9.212, 9.155, 0.036], [0.585, 6.336, 6.203], [7.614, 6.202, 7.192], [10.822, 0.819, 0.592], [2.981, 6.875, 7.174], [5.171, 1.378, 0.313], [4.684, 0.743, 7.868], [1.697, 1.62, 6.247], [7.08, 0.176, 9.34], [2.05, 3.047, 1.016], [4.817, 5.849, 5.43], [6.93, 1.024, 6.167], [0.77, 2.918, 3.793], [7.832, 6.228, 1.621], [4.074, 3.186, 3.12], [1.842, 4.25, 7.791], [10.049, 5.19, 3.352], [6.33, 2.969, 8.246], [2.015, 7.902, 9.381], [1.081, 1.949, 8.868]], "Sn": [[5.505, 4.381, 4.111], [9.501, 5.774, 6.625], [9.569, 5.403, 9.791], [8.36, 6.531, 3.476], [10.139, 8.941, 4.381], [1.991, 3.548, 9.725], [1.073, 7.777, 7.588], [3.451, 4.935, 6.703], [0.855, 10.814, 6.908]], "Zn": [[10.446, 9.698, 1.369], [6.496, 6.824, 5.74], [8.1, 2.724, 8.818]]}}, "run_times": ["r²SCAN response to a field in our DFT code, 4 runs (100 to 103 atoms): 27 to 40 s each on one H100."]}